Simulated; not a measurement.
{"formula": "CdZrCl6", "space_group": "P-31m", "property": "band gap", "method": {"name": "HSE06, without phonons or spin–orbit coupling, but for the values that name the coupling", "program": "dft"}, "notes": ["HSE06's band edges were sought on its k-mesh, at points where the ground state's bands lie at or near their edges, and where its own levels pointed to a narrower gap. So a place that symmetry doesn't fix is usually taken from those bands, and is only rough.", "Coordinates of k are in the reciprocal axes of the conventional cell."], "values": {"band_gap_eV": 4.56, "gap_type": "direct", "valence_top_at": "near k = (0.66, −0.33, 0.02)", "conduction_bottom_at": "near k = (0.66, −0.33, 0.02)", "least_direct_gap_eV": 4.56, "band_gap_with_spin_orbit_eV": 4.55}, "structure": {"cell": {"a": 6.252, "c": 6.505}, "sites": [["Cd", "1a", 0, 0, 0], ["Zr", "1b", 0, 0, 0.5], ["Cl", "6k", 0.3166, 0, 0.2692]], "relaxed_in": "r²SCAN+rVV10", "starting_structure": "a calculated one from the Alexandria database"}, "ground_state": {"method": "r²SCAN+rVV10", "program": "dft", "energy_above_hull_meV_per_atom": 62, "band_gap_eV": 3.61, "magnetic_order": "none"}, "notes_on_the_results": {"notes": ["The gap with spin–orbit coupling is HSE06's, less the 0.01 eV that the coupling takes from the gap in r²SCAN on this structure.", "The remaining notes are on the crystal's structure and ground state.", "The crystal's relaxation began in space group C2/m with 8 atoms in the primitive cell, and ended within 0.03 Å of the higher symmetry of space group P-31m."], "on_the_method": {"known_error": "In our tests on ten ionic halides to which it gave 4 to 6 eV, HSE06 was 1.1 to 2.6 eV narrower than the measured band gap."}}, "run_times": {"this_property": ["HSE06 single point with band energies (8 atoms, 3×3×3 k-mesh, bands at 8 k-points): 16 s on 16 vCPUs (Intel Xeon).", "r²SCAN single point, 2 runs (8 atoms): 8 s (45 k-points) and 20 s (180 k-points) on 4 vCPUs (Intel Xeon).", "r²SCAN single point with band energies, 3 runs (8 atoms, 45 k-points): from 11 s (bands at 34 k-points) to 15 s (bands at 25 k-points) on 4 vCPUs (Intel Xeon), summing to 40 s.", "r²SCAN+SOC single point with band energies (8 atoms, 45 k-points, with a search for the band edges over many further k-points): 8 s on 16 vCPUs (AMD EPYC).", "Together these used 11 vCPU-minutes.", "Of these, the runs added for a study of the band edges with spin–orbit coupling (methods run: r²SCAN, r²SCAN+SOC) used 6.7 vCPU-minutes.", "A calculation may also rest on runs that weren't added for it."]}}